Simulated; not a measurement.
{"formula": "Tl2BiNpS4", "space_group": "P2/m", "property": "Mössbauer parameters", "of": {"nucleus": "237Np"}, "method": {"name": "r²SCAN+rVV10", "program": "dft", "known_error": "In our tests its isomer shifts missed 6 measured ones by 6 mm/s on average, of a range of 92."}, "notes": ["The parameters are for atoms at rest. They are calculated with harder PAW data than usual. Velocities are for the γ ray of 59.54 keV. The coupling is eQVzz, for the ground level's tabulated quadrupole moment Q of +3886 mb (Stone, IAEA, INDC(NDS)-0833, 2021).", "The isomer shift is against NpAl₂, from the density at the nucleus by a straight line that is fitted to the measured shifts of 6 sites. So few sites, of which only one is in a metal, make the known error itself unsure. The one of Np(VI) was missed by 16 mm/s when it was left out of the fit. We haven't compared this nucleus's calculated couplings with measured ones.", "Spin–orbit coupling is left out, which can move the gradients at and beside Tl, Bi and Np. In our tests it moved some heavy elements' by next to nothing, and Bi's in Bi₂Se₃ by over half.", "The gradients are those of the magnetic state, whose order, uneven filling of the orbitals or slight distortion can give a site a gradient or an asymmetry that the structure's symmetry forbids.", "The remaining notes are on the crystal's structure and ground state.", "A partly filled 5f shell has several states in r²SCAN, and a calculation can end in one that is up to 0.1 eV per atom above the lowest, with another gap and another ranking of the magnetic orders.", "The ground state's moments on neptunium are the spins alone, without the orbital moments that spin–orbit coupling brings. The real moments on neptunium, and their order, may be quite different, or they may vanish.", "r²SCAN puts the filled 5f levels of neptunium too high and the empty ones too low, so the real gap may be much wider than r²SCAN's. The ground state leaves out spin–orbit coupling, which may narrow or close its gap.", "r²SCAN+rVV10 can choose the wrong magnetic order, or give one to a crystal that really has none."], "caution": "The crystal's structure or ground state is in some doubt; see the notes after the results.", "structure": {"cell": {"a": 7.123, "b": 4.109, "c": 7.76, "beta": 107.85}, "sites": [["Tl", "1a", 0, 0, 0], ["Tl", "1e", 0.5, 0.5, 0], ["Bi", "1f", 0, 0.5, 0.5], ["Np", "1g", 0.5, 0, 0.5], ["S", "2m", 0.2389, 0, 0.7093], ["S", "2n", 0.2672, 0.5, 0.2938]], "relaxed_in": "r²SCAN+rVV10", "starting_structure": "a calculated one from the Alexandria database"}, "values": {"sites": {"Np": {"isomer_shift_mm_per_s": 21, "quadrupole_coupling_mm_per_s": null}}}, "ground_state": {"method": "r²SCAN+rVV10", "program": "dft", "energy_above_hull_meV_per_atom": null, "magnetic_order": "antiferromagnetic"}, "notes_on_the_results": {"notes": ["At Np the calculation gives a quadrupole coupling eQVzz of +22.94 mm/s, from Vzz = +11.7 at 52° to its shortest bond (to S) and η = 0.81, with Vzz in 10²¹ V/m².", "No quadrupole coupling is given as a value, since the f shell may be partly filled, and this calculation can't be relied on for which of its orbitals are filled.", "No hyperfine field is given, since at Np it usually comes mostly from the 5f electrons' orbital moment, which needs spin–orbit coupling.", "The remaining notes are on the crystal's structure and ground state.", "An order of the f orbitals strains the crystal by up to 0.6%, which is averaged out in the structure that is given.", "The f electrons can settle in several states here, and a plain start needn't reach the lowest. So after a first relaxation and search of the magnetic orders, the DFT code searched for it, on coarse settings and with no symmetry imposed. The r²SCAN+rVV10 structure and order were then found again, starting from that search's orbitals, which may have less symmetry than the structure that is given. A lower state may still exist, as in a larger cell. The crystal isn't compared with competing phases, since their orbitals weren't searched in that way. The ground state wasn't run with spin–orbit coupling, since such a run can't be started from chosen orbitals here."]}, "run_times": {"this_property": ["r²SCAN+rVV10 single point with electric field gradients (16 atoms, 210 k-points, spin-polarised, 800 eV cutoff): 55 min on 16 vCPUs (Intel Xeon)."]}}